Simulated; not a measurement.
{"material": "amorphous SiO₂/largely crystalline HfO₂ with an oxide layer of Ta", "family": "dipole layers between amorphous silica and largely crystalline hafnia", "design": {"dopant": "Ta", "codopant": null, "share": 50}, "added_cations_1e14_per_cm2": {"Ta": 7.26}, "method": "Learned potentials made this structure. NEP89 quenched the two films, and PET-MAD relaxed them, and then, with every mass set to 25 u, melted the middle of the stack at 5000 K, held it at 3200 K for 4.5 ps, cooled it to 1400 K in 9 ps and then to 100 K, and relaxed it. r²SCAN at 500 eV (PAW, Γ point, dipole correction) then relaxed it for up to 12 steps, towards 0.12 eV/Å. Atoms tagged 0 stayed where the potentials put them, and those tagged 2 moved as one body. The undoped stacks' and crystalline oxides' values were calculated beforehand in the DFT code, with the same PAW files. A threshold shift is the vacuum step of a blank, which is the same stack with a layer of HfO₂, less this stack's.", "check_against_measurements": "This method missed its check: for six elements, differences between mean shifts were 0.32 V off, where 0.25 was allowed and predicting no change gives 0.44. That supports a large change's direction, and not its size. The other quantities are unchecked.", "limits": "There is no silicon channel, gate metal or fixed charge, and the layer was put at the interface by hand. The potentials have no explicit long-range electrostatics. PET-MAD's energies favour large dipoles more than r²SCAN's do, so it probably exaggerates differences between layers. The slab's free faces can set its gap. The melt's height is fixed by an assumed volume for each oxide, which the added thickness mostly repeats.", "note": "This is one small glass. Its step scatters from glass to glass by 0.6 to 1.2 V, depending on the layer, so only the mean of many is a prediction. A state's shares are as the DFT code divides it among the atoms, and another division would give other shares.", "zero_of_the_shifts": "The blank only adds HfO₂ to HfO₂, which should shift nothing, yet its vacuum step lies 0.26 ± 0.05 V from that of the stack with no layer, for an unknown cause. So the zero of these shifts is unsure by about that much, and those from the blank were mostly more negative than the measured ones. This layer's mean shift is negative from the blank and positive from the stack with no layer, so the calculation doesn't show which way it moves a threshold.", "threshold_shift_of_all_cells_V": {"mean": -0.119, "standard_error": 0.067, "cells": 127, "mean_from_the_stack_with_no_layer": 0.142}, "r2SCAN": {"vacuum_step_hafnia_less_silica_eV": -0.899, "slab_gap_eV": 3.851, "highest_filled_state_shares": {"O": 0.95, "Si": 0.0, "Hf": 0.05, "Ta": 0.0}, "lowest_empty_state_shares": {"O": 0.34, "Si": 0.01, "Hf": 0.04, "Ta": 0.61}, "threshold_shift_V": -0.069, "largest_force_left_eV_per_angstrom": 0.082, "dopants": {"Ta": {"effective_coordination_number": 4.76, "oxygen_bond_angstrom": 1.914, "share_of_its_oxygens_on_Si": 0.26, "share_of_its_oxygens_on_Hf": 0.53}}, "Si_O_Si_bridges": 42, "oxygens_on_one_Si": 12, "O_O_bonds": 0}, "structure_from_the_learned_potentials": {"cell_angstrom": [10.5, 10.5, 30.0], "elements": "O O O Si O O Si O O Si Si Si O O Si Si O Si O Si O Si Si Si O O Si O Si O O O Si Si O O Si O O Si O O Si O O O O O O O O O O Si O Si Si O O Si O O O O O O O O Si O O O O Hf Hf O O O O O O O O Hf Hf O O Hf O O O Hf O O O O Hf Hf O O O O Hf O Hf O O O Hf O Hf Hf O O O O O Hf Hf Hf O O O Hf Hf O O Hf O Hf O O O Hf O Hf O O O O Hf O Hf O O O O O O O Ta O O Ta Ta Ta O O O O O Ta Ta O O O Ta O O O O Ta", "tags": "0110111100111100010000100000110111010111101111010000110011100111100010102121122122212112121111111122221112222122121112211221221112222211211222111111111111111111111111111111", "positions_angstrom": [[9.99, 1.163, 5.457], [6.114, 1.702, 10.435], [1.072, 9.089, 11.756], [6.334, 0.602, 7.247], [10.36, 8.309, 9.432], [6.042, 2.029, 14.259], [0.252, 0.316, 16.394], [8.296, 6.064, 12.162], [8.33, 4.993, 7.95], [7.31, 4.896, 9.214], [10.372, 1.647, 9.327], [4.025, 8.713, 9.755], [7.826, 10.398, 11.238], [0.82, 2.568, 10.268], [10.016, 8.405, 7.838], [2.273, 7.023, 7.067], [2.165, 5.665, 6.169], [8.388, 4.39, 12.002], [5.89, 4.426, 8.533], [10.462, 2.546, 6.246], [2.137, 4.033, 8.238], [7.879, 7.685, 6.024], [4.174, 6.105, 11.517], [8.198, 4.75, 6.333], [9.816, 9.944, 7.337], [5.176, 10.099, 6.695], [4.969, 8.501, 6.917], [7.59, 0.715, 6.229], [4.683, 1.093, 10.945], [7.196, 6.433, 9.763], [8.616, 7.689, 7.461], [3.889, 1.734, 15.507], [0.79, 4.769, 11.832], [7.455, 9.403, 12.452], [2.608, 6.528, 8.592], [7.732, 4.064, 10.545], [9.007, 10.452, 6.012], [9.912, 3.957, 11.966], [3.554, 5.051, 10.46], [7.425, 0.828, 9.984], [1.706, 1.086, 12.352], [3.49, 7.952, 6.473], [6.982, 6.67, 11.34], [7.796, 3.74, 13.328], [8.778, 1.673, 9.672], [3.408, 2.041, 10.558], [8.546, 9.016, 5.26], [0.621, 6.041, 12.819], [6.987, 0.029, 8.612], [0.841, 7.789, 7.116], [8.214, 6.169, 5.49], [1.482, 3.083, 5.886], [4.044, 7.6, 10.936], [2.006, 2.311, 11.348], [6.249, 7.796, 6.179], [5.566, 3.624, 7.134], [2.319, 5.171, 9.395], [8.332, 4.37, 16.277], [0.527, 0.221, 9.657], [2.477, 4.132, 6.654], [10.492, 2.224, 7.829], [4.609, 10.121, 10.274], [1.967, 3.707, 12.212], [2.455, 9.019, 9.441], [5.728, 5.741, 11.78], [5.664, 2.043, 7.447], [4.088, 3.887, 6.506], [4.992, 8.235, 8.506], [0.998, 9.262, 10.138], [6.736, 4.058, 6.086], [1.004, 5.338, 10.324], [9.41, 3.754, 5.903], [3.52, 0.386, 22.726], [7.005, 0.322, 20.074], [2.107, 5.642, 23.211], [9.911, 3.092, 19.334], [4.521, 4.129, 18.745], [8.728, 2.144, 24.69], [8.73, 9.14, 24.692], [4.774, 5.623, 20.793], [0.992, 0.393, 22.926], [6.243, 3.894, 22.926], [0.67, 9.144, 24.738], [8.732, 2.834, 17.628], [10.024, 0.392, 24.318], [9.983, 5.546, 20.624], [7.954, 1.137, 18.432], [2.108, 9.142, 23.211], [2.269, 7.297, 19.034], [8.729, 5.644, 24.693], [1.739, 4.269, 19.2], [6.081, 5.526, 19.165], [7.666, 2.122, 21.067], [7.547, 4.035, 18.898], [7.848, 6.876, 18.886], [9.347, 10.058, 16.272], [7.496, 10.409, 16.772], [8.341, 6.397, 16.92], [8.771, 7.387, 22.733], [3.478, 9.14, 24.684], [8.772, 0.388, 22.735], [0.669, 2.144, 24.739], [3.733, 7.441, 20.591], [4.983, 7.334, 18.952], [8.596, 3.881, 20.647], [6.244, 0.395, 22.925], [3.518, 3.89, 22.728], [0.99, 3.892, 22.923], [4.771, 7.392, 24.313], [7.436, 5.609, 21.055], [7.36, 9.144, 23.218], [2.106, 2.144, 23.21], [7.714, 9.134, 21.008], [5.917, 2.143, 24.739], [2.33, 9.089, 21.101], [5.571, 10.059, 16.003], [10.4, 7.907, 19.759], [4.771, 0.392, 24.311], [10.024, 3.892, 24.317], [1.178, 2.113, 19.093], [2.548, 2.156, 20.848], [0.993, 7.392, 22.925], [6.245, 7.394, 22.928], [3.391, 4.122, 20.476], [4.771, 3.892, 24.312], [5.918, 5.642, 24.74], [6.462, 9.676, 18.423], [5.622, 8.107, 17.203], [4.91, 9.194, 20.933], [7.358, 2.144, 23.218], [3.476, 2.141, 24.681], [3.478, 5.644, 24.682], [0.671, 5.642, 24.737], [10.024, 7.392, 24.317], [0.489, 0.436, 19.786], [8.679, 7.372, 20.606], [3.52, 7.388, 22.726], [3.17, 10.223, 19.011], [1.191, 9.834, 17.246], [8.769, 3.891, 22.735], [7.359, 5.643, 23.22], [5.918, 9.145, 24.739], [1.328, 9.291, 19.144], [4.587, 0.925, 12.524], [7.493, 8.252, 16.493], [7.995, 1.853, 15.936], [3.551, 6.051, 13.046], [2.822, 2.172, 17.967], [6.279, 6.079, 17.144], [9.241, 6.662, 15.058], [1.597, 10.056, 13.474], [8.85, 8.752, 12.992], [6.68, 8.168, 11.739], [4.223, 5.815, 14.81], [9.999, 7.375, 13.596], [3.814, 0.175, 20.672], [3.309, 9.825, 14.055], [2.273, 5.775, 21.082], [0.833, 8.428, 14.29], [5.856, 3.152, 16.671], [4.374, 7.418, 15.671], [4.954, 0.457, 14.36], [0.82, 5.992, 19.319], [6.554, 9.978, 13.629], [3.279, 4.613, 15.919], [10.239, 5.947, 17.81], [3.996, 3.057, 16.847], [0.822, 0.562, 14.875], [5.824, 4.984, 14.644], [0.079, 1.785, 17.199], [5.251, 1.283, 20.231], [7.032, 3.358, 15.053]]}, "structure_after_r2SCAN": {"cell_angstrom": [10.5, 10.5, 30.0], "elements": "O O O Si O O Si O O Si Si Si O O Si Si O Si O Si O Si Si Si O O Si O Si O O O Si Si O O Si O O Si O O Si O O O O O O O O O O Si O Si Si O O Si O O O O O O O O Si O O O O Hf Hf O O O O O O O O Hf Hf O O Hf O O O Hf O O O O Hf Hf O O O O Hf O Hf O O O Hf O Hf Hf O O O O O Hf Hf Hf O O O Hf Hf O O Hf O Hf O O O Hf O Hf O O O O Hf O Hf O O O O O O O Ta O O Ta Ta Ta O O O O O Ta Ta O O O Ta O O O O Ta", "tags": "0110111100111100010000100000110111010111101111010000110011100111100010102121122122212112121111111122221112222122121112211221221112222211211222111111111111111111111111111111", "positions_angstrom": [[9.99, 1.163, 5.457], [6.11, 1.709, 10.423], [1.033, 9.02, 11.724], [6.334, 0.602, 7.247], [10.341, 8.29, 9.426], [5.918, 2.005, 14.12], [0.174, 0.225, 16.255], [8.288, 6.049, 12.149], [8.33, 4.993, 7.95], [7.31, 4.896, 9.214], [10.36, 1.642, 9.322], [4.007, 8.716, 9.733], [7.831, 10.415, 11.233], [0.815, 2.557, 10.255], [10.016, 8.405, 7.838], [2.273, 7.023, 7.067], [2.165, 5.665, 6.169], [8.386, 4.374, 11.98], [5.89, 4.426, 8.533], [10.462, 2.546, 6.246], [2.137, 4.033, 8.238], [7.879, 7.685, 6.024], [4.162, 6.116, 11.5], [8.198, 4.75, 6.333], [9.816, 9.944, 7.337], [5.176, 10.099, 6.695], [4.969, 8.501, 6.917], [7.59, 0.715, 6.229], [4.67, 1.087, 10.886], [7.197, 6.432, 9.756], [8.616, 7.689, 7.461], [3.798, 1.638, 15.39], [0.792, 4.737, 11.822], [7.47, 9.406, 12.437], [2.608, 6.528, 8.592], [7.737, 4.052, 10.524], [9.007, 10.452, 6.012], [9.908, 3.938, 11.952], [3.566, 5.051, 10.438], [7.42, 0.836, 9.979], [1.723, 1.027, 12.278], [3.49, 7.952, 6.473], [6.979, 6.677, 11.331], [7.759, 3.675, 13.256], [8.767, 1.684, 9.653], [3.41, 2.059, 10.524], [8.546, 9.016, 5.26], [0.626, 6.012, 12.799], [6.987, 0.029, 8.612], [0.841, 7.789, 7.116], [8.214, 6.169, 5.49], [1.482, 3.083, 5.886], [4.029, 7.618, 10.928], [2.008, 2.285, 11.321], [6.249, 7.796, 6.179], [5.566, 3.624, 7.134], [2.324, 5.168, 9.39], [8.236, 4.273, 16.162], [0.494, 0.207, 9.658], [2.477, 4.132, 6.654], [10.492, 2.224, 7.829], [4.601, 10.142, 10.167], [1.964, 3.67, 12.202], [2.436, 9.021, 9.421], [5.716, 5.764, 11.764], [5.664, 2.043, 7.447], [4.088, 3.887, 6.506], [4.992, 8.235, 8.506], [0.978, 9.247, 10.118], [6.736, 4.058, 6.086], [1.009, 5.315, 10.317], [9.41, 3.754, 5.903], [3.376, 0.241, 22.57], [6.928, 0.206, 19.93], [1.964, 5.498, 23.055], [9.802, 2.954, 19.221], [4.412, 3.982, 18.611], [8.585, 1.999, 24.535], [8.587, 8.995, 24.536], [4.637, 5.475, 20.652], [0.849, 0.248, 22.77], [6.1, 3.75, 22.77], [0.527, 8.999, 24.582], [8.636, 2.72, 17.5], [9.88, 0.248, 24.162], [9.858, 5.423, 20.492], [7.887, 1.009, 18.292], [1.965, 8.998, 23.055], [2.155, 7.137, 18.883], [8.586, 5.5, 24.537], [1.636, 4.13, 19.035], [5.969, 5.4, 19.045], [7.532, 2.001, 20.914], [7.438, 3.908, 18.752], [7.732, 6.756, 18.75], [9.274, 9.969, 16.1], [7.426, 10.295, 16.63], [8.235, 6.281, 16.799], [8.628, 7.242, 22.578], [3.335, 8.996, 24.528], [8.628, 0.243, 22.579], [0.526, 1.999, 24.583], [3.606, 7.299, 20.451], [4.892, 7.214, 18.854], [8.475, 3.755, 20.501], [6.101, 0.25, 22.77], [3.375, 3.745, 22.572], [0.847, 3.748, 22.767], [4.628, 7.248, 24.157], [7.301, 5.478, 20.898], [7.216, 8.999, 23.063], [1.963, 1.999, 23.055], [7.602, 8.995, 20.85], [5.774, 1.998, 24.583], [2.187, 8.942, 20.943], [5.479, 9.978, 15.922], [10.283, 7.778, 19.59], [4.628, 0.247, 24.155], [9.88, 3.747, 24.161], [1.069, 1.98, 18.939], [2.435, 2.008, 20.69], [0.85, 7.247, 22.769], [6.101, 7.25, 22.772], [3.261, 3.978, 20.333], [4.628, 3.748, 24.156], [5.775, 5.498, 24.584], [6.402, 9.547, 18.299], [5.536, 8.009, 17.118], [4.78, 9.035, 20.862], [7.215, 1.999, 23.062], [3.333, 1.996, 24.526], [3.335, 5.499, 24.527], [0.528, 5.497, 24.582], [9.88, 7.247, 24.161], [0.424, 0.29, 19.634], [8.574, 7.246, 20.462], [3.377, 7.244, 22.57], [3.134, 9.953, 18.854], [1.118, 9.744, 17.098], [8.625, 3.746, 22.579], [7.216, 5.499, 23.064], [5.775, 9.0, 24.583], [1.234, 9.137, 18.982], [4.539, 0.811, 12.444], [7.398, 8.137, 16.363], [7.877, 1.755, 15.812], [3.5, 6.027, 12.998], [2.75, 1.994, 17.859], [6.162, 5.97, 17.026], [9.227, 6.612, 14.997], [1.58, 9.996, 13.41], [8.866, 8.752, 12.954], [6.689, 8.18, 11.718], [4.156, 5.739, 14.76], [9.993, 7.35, 13.554], [3.708, 0.012, 20.519], [3.29, 9.717, 13.97], [2.132, 5.629, 20.931], [0.828, 8.383, 14.273], [5.746, 3.054, 16.557], [4.279, 7.352, 15.599], [4.891, 0.392, 14.294], [0.702, 5.848, 19.188], [6.592, 9.981, 13.634], [3.194, 4.503, 15.825], [10.114, 5.78, 17.687], [3.892, 2.957, 16.757], [0.769, 0.534, 14.763], [5.768, 4.934, 14.543], [-0.014, 1.685, 17.064], [5.144, 1.109, 20.055], [6.928, 3.29, 14.947]]}, "run_times": ["melt and quench of 2 cells with the learned potential PET-MAD, 64 runs (172 atoms): 2,169 to 5,211 s each on 4 vCPUs (AMD EPYC, Intel Xeon).", "r²SCAN relaxation, 128 runs (172 atoms): 123 to 933 s each on 16 vCPUs (AMD EPYC, Intel Xeon).", "HSE06 single point, 4 runs (172 atoms): 501 to 856 s each on 16 vCPUs (AMD EPYC, Intel Xeon)."]}